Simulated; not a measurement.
{"formula": "GdCu2In", "space_group": "Fm-3m", "property": "Bader charges", "method": {"name": "r²SCAN, with Bader's analysis of the density", "program": "our DFT code", "known_error": "In our tests on over 100 crystals, our DFT code's and VASP's mean charges of an element differed by 0.01 e in the median, and by about 0.3 e at most, in perchlorates, where our DFT code's match a calculation with all the electrons."}, "notes": ["A Bader charge is not an oxidation state: in a salt it's usually smaller, and in an alloy it also counts how the atoms share the space.", "Our own script averages the atoms' charges, and gives any maximum of the density on a bond between two like atoms of a non-metal or metalloid to those atoms.", "Electrons between the atoms, as in an electride, count as an atom's unless the density has a maximum there.", "The remaining notes are on the crystal's structure and ground state.", "r²SCAN can choose the wrong magnetic order in a metal."], "values": {"mean_charges_e": {"Gd": 1.41, "Cu": -0.6, "In": -0.21}, "mean_basin_volumes_Å3": {"Gd": 16.9, "Cu": 17.2, "In": 21.6}}, "structure": {"cell": {"a": 6.635}, "sites": [["Gd", "4a", 0, 0, 0], ["Cu", "8c", 0.25, 0.25, 0.25], ["In", "4b", 0.5, 0.5, 0.5]], "relaxed_in": "r²SCAN", "starting_structure": "a measured one from the Crystallography Open Database"}, "ground_state": {"method": "r²SCAN", "program": "our DFT code", "energy_above_hull_meV_per_atom": 41, "magnetic_order": "antiferromagnetic"}, "run_times": {"this_property": ["Our DFT code, r²SCAN single point with Bader charges (16 atoms, 864 k-points, spin-polarised): 94 s on 16 vCPUs (AMD EPYC)."]}}